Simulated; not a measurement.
{"formula": "ZrCoGe3", "space_group": "Cmmm", "property": "relaxed structure and formation energy", "method": {"name": "r²SCAN", "program": "dft", "known_error": "On alloys and other crystals with few anions or none in our tests, it missed measured formation enthalpies by 0.05 eV per atom and volumes by 1.5% on average. Its competing phases and elements may have used any of our builds. Put on one zero, their energies agreed within 0.13 meV per atom in nine of ten, but about one magnetic run in fifty ended in another state."}, "notes": ["A learned potential took the relaxation's first steps, and DFT finished it. No distortion of lower symmetry was looked for, except any that an order of spins or orbitals brings, so the crystal may be unstable against one.", "The hull is built from a list of measured and predicted phases of these elements, in the same method. Most of those were relaxed by a learned potential and then loosely by DFT, which in a few left the potential's cell as it was.", "In our tests the cohesive energies of 22 transition metals missed by 0.4 eV per atom on average, and a compound carries its elements' errors in proportion.", "The states at the Fermi level are averaged over about 0.1 eV.", "A label such as Ge1 counts that element's sites, in the structure's order.", "The formation energy is relative to ω-Zr (lower in r²SCAN than its usual form), ferromagnetic fcc Co (lower in r²SCAN than its usual form) and diamond Ge.", "r²SCAN puts the magnetic metals Cr, Fe and Co too low in energy beside many of their compounds, so one that has been made can seem unstable, most of all where that element is among its competing phases. In our tests, the formation energies of CoSb, Co₂P, Zr₂Co, HfCo₂, FeGe, FeSi and Cr₃Si lay about 0.1 to 0.2 eV per atom above measured ones, but those of Pt's alloys with Cr or Fe (CrPt₃, FePt, FePt₃ and Fe₃Pt) lay about as far below."], "values": {"formation_energy_eV_per_atom": -0.36, "energy_above_hull_meV_per_atom": 60, "cohesive_energy_eV_per_atom": 4.77, "band_gap_eV": 0.0, "states_at_fermi_level_per_eV_per_atom": 0.3, "unenhanced_sommerfeld_coefficient_mJ_per_K2_per_mol_of_atoms": 0.7, "density_g_per_cm3": 7.42, "volume_Å3_per_atom": 16.47, "magnetic_order": "none", "dimensions_of_bonding": 3, "is_polar": false, "nearest_neighbours_Å": {"Co–Ge": 2.19, "Zr–Ge": 2.96}, "neighbours": {"Zr": "10 Ge at 2.96 to 3.09 Å and 4 Co at 3.05 Å", "Co": "5 Ge (1 at 2.19, 2 at 2.26 and 2 at 2.30 Å) and 4 Zr at 3.05 Å", "Ge1": "2 Co at 2.26 Å, 5 Ge (1 at 2.48 and 4 at 2.80 Å) and 2 Zr at 3.09 Å", "Ge2": "2 Co at 2.30 Å, 5 Ge (1 at 2.51 and 4 at 2.80 Å) and 2 Zr at 3.05 Å", "Ge3": "1 Co at 2.19 Å, 2 Ge at 2.44 Å and 6 Zr (4 at 2.96 and 2 at 3.06 Å)"}, "shortest_distances_of_other_pairs_Å": {"Zr–Zr": 3.89, "Co–Co": 3.9}, "lowest_mixture_of_other_formulas": [{"formula": "Zr4Co7Ge6", "space_group": "Im-3m", "share_of_atoms": 0.486, "formation_energy_eV_per_atom": -0.535, "structure_is_from": "the Materials Project"}, {"formula": "ZrGe2", "space_group": "Cmcm", "share_of_atoms": 0.257, "formation_energy_eV_per_atom": -0.625, "structure_is_from": "the Materials Project"}, {"formula": "Ge", "share_of_atoms": 0.257}], "energy_above_that_mixture_meV_per_atom": 60}, "structure": {"cell": {"a": 4.008, "b": 21.052, "c": 3.904}, "sites": [["Zr", "4i", 0, 0.1708, 0], ["Co", "4j", 0, 0.387, 0.5], ["Ge", "4i", 0, 0.4412, 0], ["Ge", "4j", 0, 0.0595, 0.5], ["Ge", "4j", 0, 0.283, 0.5]], "relaxed_in": "r²SCAN", "before_relaxation": {"source": "a calculated one from the Alexandria database", "space_group": "Cmmm", "cell": {"a": 4.056, "b": 21.237, "c": 3.926}, "sites": [["Zr", "4i", 0, 0.1719, 0], ["Co", "4j", 0, 0.3869, 0.5], ["Ge", "4i", 0, 0.441, 0], ["Ge", "4j", 0, 0.0598, 0.5], ["Ge", "4j", 0, 0.2827, 0.5]]}}, "notes_on_the_results": {"notes": ["Another structure of this formula, one from Alexandria in space group Pbcm, lies 36 meV per atom below the crystal. That structure has a formation energy of −0.396 eV per atom and 16.2 Å³ per atom, and is listed with 20 atoms in its primitive cell. On its own mesh of k-points, that structure's gap is zero in r²SCAN.", "No lower state came from starting with parallel or opposed spins.", "Its electrons could fill whole bands, but these overlap the next by at least 1.23 eV."]}, "run_times": {"relaxation_and_ground_state": ["The learned potential PET-OMat, first guess at the structure, which DFT may not use (10 atoms): 7 s on 4 vCPUs (AMD EPYC).", "r²SCAN single point, 10 runs (10 atoms): from 6 s (243 k-points, light settings) to 37 s (243 k-points, spin-polarised, light settings) on 4 vCPUs, summing to 3.2 min.", "r²SCAN single point, 4 runs (20 atoms, spin-polarised, light settings): from 7 s to 11 s (both of those: 135 k-points) on 16 vCPUs (AMD EPYC), summing to 37 s.", "r²SCAN relaxation (10 atoms, 270 k-points, 6 steps): 7 s on 16 vCPUs (AMD EPYC).", "r²SCAN single point with band energies (10 atoms, 288 k-points, bands at 237 k-points): 6 s on 16 vCPUs (AMD EPYC).", "Together these used 27 vCPU-minutes."]}}